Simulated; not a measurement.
{"formula": "Sr2FeCuSn4", "space_group": "Amm2", "property": "relaxed structure and formation energy", "method": {"name": "r²SCAN", "program": "dft", "known_error": "On magnetic metals in our tests, it missed measured formation enthalpies by 0.08 eV per atom and volumes by 2% on average. Its competing phases and elements may have used any of our builds. Put on one zero, their energies agreed within 0.13 meV per atom in nine of ten, but about one magnetic run in fifty ended in another state."}, "notes": ["A learned potential took the relaxation's first steps, and DFT finished it. No distortion of lower symmetry was looked for, except any that an order of spins or orbitals brings, so the crystal may be unstable against one.", "The values with spin–orbit coupling rest on a further run, with no atom moved and the spins started along c. All the others leave it out.", "The hull is built from a list of measured and predicted phases of these elements, in the same method. Most of those were relaxed by a learned potential and then loosely by DFT, which in a few left the potential's cell as it was.", "In our tests the cohesive energies of 22 transition metals missed by 0.4 eV per atom on average, and a compound carries its elements' errors in proportion.", "The states at the Fermi level are averaged over about 0.1 eV.", "A label such as Sr1 counts that element's sites, in the structure's order.", "Our list of phases has no other structure of this formula, so none was compared.", "r²SCAN puts the magnetic metals Cr, Fe and Co too low in energy beside many of their compounds, so one that has been made can seem unstable, most of all where that element is among its competing phases. In our tests, the formation energies of CoSb, Co₂P, Zr₂Co, HfCo₂, FeGe, FeSi and Cr₃Si lay about 0.1 to 0.2 eV per atom above measured ones, but those of Pt's alloys with Cr or Fe (CrPt₃, FePt, FePt₃ and Fe₃Pt) lay about as far below. r²SCAN puts grey tin, the reference for Sn, about 0.1 eV per atom too far below white tin, the metal (against the real difference in Mehl et al., arXiv:2010.07168). So a metal's formation energy can be about 0.1 eV too high for each Sn atom, as our fit to measured intermetallics also finds, with a wide scatter. That changes its energy above the hull only where elemental Sn is a competing phase.", "r²SCAN can give a metal moments that are too large, or that the real one lacks, and can choose the wrong order."], "structure": {"cell": {"a": 4.539, "b": 4.688, "c": 19.43}, "sites": [["Sr", "2a", 0, 0, 0], ["Sr", "2b", 0.5, 0, 0.2151], ["Fe", "2a", 0, 0, 0.7881], ["Cu", "2b", 0.5, 0, 0.4343], ["Sn", "2a", 0, 0, 0.3599], ["Sn", "2a", 0, 0, 0.6542], ["Sn", "2b", 0.5, 0, 0.5659], ["Sn", "2b", 0.5, 0, 0.8605]], "relaxed_in": "r²SCAN", "before_relaxation": {"source": "a calculated one from the Open Quantum Materials Database", "space_group": "Amm2", "cell": {"a": 4.584, "b": 4.698, "c": 19.304}, "sites": [["Sr", "2a", 0, 0, 0], ["Sr", "2b", 0.5, 0, 0.2178], ["Fe", "2a", 0, 0, 0.7917], ["Cu", "2b", 0.5, 0, 0.436], ["Sn", "2a", 0, 0, 0.3595], ["Sn", "2a", 0, 0, 0.658], ["Sn", "2b", 0.5, 0, 0.5686], ["Sn", "2b", 0.5, 0, 0.8597]]}}, "values": {"formation_energy_eV_per_atom": -0.363, "energy_above_hull_meV_per_atom": 96, "cohesive_energy_eV_per_atom": 3.51, "band_gap_eV": 0.0, "states_at_fermi_level_per_eV_per_atom": 0.41, "unenhanced_sommerfeld_coefficient_mJ_per_K2_per_mol_of_atoms": 0.98, "density_g_per_cm3": 6.18, "volume_Å3_per_atom": 25.84, "magnetic_order": "antiferromagnetic", "kind_of_order_is_decided_in_this_method": true, "net_moment_μB_per_formula_unit": 0.0, "formation_energy_with_spin_orbit_eV_per_atom": -0.364, "band_gap_with_spin_orbit_eV": 0.0, "states_at_fermi_level_with_spin_orbit_per_eV_per_atom": 0.41, "dimensions_of_bonding": 3, "is_polar": true, "nearest_neighbours_Å": {"Cu–Sn": 2.56, "Fe–Sn": 2.6, "Sr–Sn": 3.47, "Sr–Cu": 3.5}, "neighbours": {"Sr1": "4 Cu at 3.50 Å and 10 Sn at 3.51 to 3.80 Å", "Sr2": "10 Sn at 3.47 to 3.73 Å and 4 Fe at 3.56 Å", "Fe": "5 Sn (1 at 2.60, 2 at 2.67 and 2 at 2.73 Å) and 4 Sr at 3.56 Å", "Cu": "5 Sn (1 at 2.56, 2 at 2.69 and 2 at 2.75 Å) and 4 Sr at 3.50 Å", "Sn1 and Sn4": "2 Cu at 2.69 to 2.75 Å, 2 Fe at 2.67 to 2.73 Å, 4 Sn at 3.26 Å and 4 Sr at 3.53 to 3.67 Å [distorted cuboctahedron]", "Sn2": "1 Fe at 2.60 Å, 2 Sn at 2.84 Å and 6 Sr (4 at 3.47 and 2 at 3.80 Å)", "Sn3": "1 Cu at 2.56 Å, 2 Sn at 2.84 Å and 6 Sr (4 at 3.51 and 2 at 3.73 Å)"}, "lowest_mixture_of_other_formulas": [{"formula": "SrCuSn2", "space_group": "Cmcm", "share_of_atoms": 0.5, "formation_energy_eV_per_atom": -0.466, "structure_is_from": "the Materials Project"}, {"formula": "SrSn2", "space_group": "P6_3mc", "share_of_atoms": 0.375, "formation_energy_eV_per_atom": -0.604, "structure_is_by_analogy": true}, {"formula": "Fe", "share_of_atoms": 0.125}], "energy_above_that_mixture_meV_per_atom": 96}, "notes_on_the_results": {"notes": ["The formation energy is relative to fcc Sr (ferromagnetic in r²SCAN, unlike the real metal; the moments lower that metal by about 8 meV per Sr atom), ferromagnetic bcc Fe, fcc Cu and grey Sn."]}, "run_times": {"relaxation_and_ground_state": ["The learned potential PET-OMat, first guess at the structure, which DFT may not use (8 atoms): 7 s on 4 vCPUs (Intel Xeon).", "r²SCAN single point, 5 runs (8 atoms): from 22 s (200 k-points, light settings) to 53 s (270 k-points, spin-polarised, light settings) on 4 vCPUs (Intel Xeon), summing to 3.0 min.", "r²SCAN single point, 9 runs (spin-polarised): from 28 s (16 atoms, 100 k-points, light settings) to 93 s (16 atoms, 280 k-points) on 16 vCPUs (Intel Xeon), summing to 6.6 min.", "r²SCAN relaxation, 2 runs (spin-polarised): 31 s (8 atoms, 196 k-points, 6 steps) and 57 s (16 atoms, 100 k-points, 5 steps) on 16 vCPUs (Intel Xeon).", "r²SCAN single point with band energies (16 atoms, 280 k-points, bands at 162 k-points, spin-polarised): 2.7 min on 16 vCPUs (Intel Xeon).", "r²SCAN single point with density of states (16 atoms, 48 k-points, 384-point k-mesh for the density of states, spin-polarised): 96 s on 16 vCPUs (Intel Xeon).", "r²SCAN+SOC single point with density of states (16 atoms, 48 k-points, 384-point k-mesh for the density of states): 3.6 min on 16 vCPUs (Intel Xeon).", "Together these used 4.5 vCPU-hours."]}}